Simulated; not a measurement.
{"formula": "HgIn2Te4", "space_group": "I-42m", "property": "an insulator's gap by self-consistent GW, with excitons in the screening", "method": {"name": "QSGW with the vertex, starting from the crystal as relaxed in r²SCAN+rVV10", "program": "VASP 6.6.1; our DFT code", "as_run": ["QSGW with the vertex, by VASP on top of our DFT code's G₀W₀, on the structure that r²SCAN+rVV10 relaxed in our DFT code, without spin–orbit coupling or phonons. Starting from HSE06, the levels and orbitals are iterated in both G and the screening, first plainly and then with the attraction between electrons and holes in the screening."], "by_quantity": ["band gap, least direct gap: QSGW with the vertex"], "in_general": "Quasiparticle self-consistent GW, with a vertex that adds the attraction between electrons and holes to its screening, and so removes most of plain QSGW's excess. A like method missed measured gaps by 0.3 eV on average over 101 crystals (Großmann and colleagues, 2025). Spin–orbit coupling and phonons, which both narrow gaps, are left out. Our DFT code calculates the first step and VASP the further cycles. Our own scripts extrapolate the first step in plane waves and k-points, add the cycles' change, corrected for their coarse mesh, and interpolate onto denser bands.", "caveats": ["The vertex's step is from 16 k-points, with 31 filled bands and 20 empty ones. The numerical error is about ±0.14 eV, its largest part from the vertex's bands and cycles.", "Two orderings of Hg and In have been reported. This is the one in I-42m, and the one in I-4 is calculated apart."]}, "notes": ["QSGW with the vertex, by VASP on top of our DFT code's G₀W₀, on the structure that r²SCAN+rVV10 relaxed in our DFT code, without spin–orbit coupling or phonons. Starting from HSE06, the levels and orbitals are iterated in both G and the screening, first plainly and then with the attraction between electrons and holes in the screening.", "The attraction between electrons and holes makes the electrons screen more strongly, and that is what narrows the gap."], "values": {"band_gap_by_QSGW_with_the_vertex_in_eV": 1.43, "least_direct_gap_by_QSGW_with_the_vertex_in_eV": 1.43}, "structure": {"cell": {"a": 6.217, "c": 12.663}, "sites": [["Hg", "2a", 0, 0, 0], ["In", "4d", 0, 0.5, 0.25], ["Te", "8i", 0.2794, 0.2794, 0.1131]], "relaxed_in": "r²SCAN+rVV10", "starting_structure": "a guess, made by ordering Hg and In as in a defect stannite, in the cell of an entry of the Crystallography Open Database"}, "notes_on_the_results": {"notes": ["Band gap by QSGW with the vertex: 1.43 eV, direct, at Γ.", "Between the two edge states HSE06 gives a gap of 1.20 eV, one step of GW from it gives 1.46, QSGW gives 1.56 and QSGW with the vertex gives 1.43.", "Spin–orbit coupling narrows r²SCAN's gap by 0.26 eV, which isn't included."], "on_the_method": {"uncertainty_of_the_calculation": {"band gap": "0.14 eV"}}}, "run_times": {"this_calculation": ["Our DFT code, G₀W₀@HSE06 quasiparticle energies with their ground state, 2 runs (7 atoms, 611 bands, 100 eV screening cutoff): 6.0 min (32 k-points) and 13 min (4×4×4 k-mesh) on 16 vCPUs.", "Our DFT code, G₀W₀@r²SCAN quasiparticle energies with their ground state, 3 runs (7 atoms, 4 k-points): from 1.7 min (611 bands, 100 eV screening cutoff) to 5.3 min (1,241 bands, 165 eV screening cutoff) on 4 vCPUs, summing to 9.5 min.", "Our DFT code, G₀W₀@r²SCAN quasiparticle energies with their ground state (7 atoms, 4 k-points, 2,392 bands, 260 eV screening cutoff): 7.8 min on 16 vCPUs (Intel Xeon).", "Our DFT code, r²SCAN+rVV10 single point with band energies (7 atoms, 5×5×5 k-mesh, bands at 8 k-points): 25 s on 4 vCPUs (AMD EPYC).", "Our DFT code, r²SCAN single point, 2 runs (7 atoms): 10 s (36 k-points) and 23 s (147 k-points) on 4 vCPUs.", "Our DFT code, r²SCAN single point with band energies, 5 runs (7 atoms, 5×5×5 k-mesh): from 8 s (bands at 1 k-point) to 53 s (bands at 61 k-points) on 4 vCPUs, summing to 2.3 min.", "Our DFT code, r²SCAN+SOC single point with band energies (7 atoms, 75 k-points, with a search for the band edges over many further k-points): 47 s on 16 vCPUs (AMD EPYC)."]}}